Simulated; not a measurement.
{"formula": "CoIrSe6", "space_group": "P-1", "property": "electric field gradients and quadrupole couplings", "method": {"name": "r²SCAN", "program": "dft", "known_error": "These runs use's own PAW data, which differ from the ground state's."}, "notes": ["The gradients are for atoms at rest. Vzz is the tensor's principal value of largest size. A coupling is the size of eQVzz/h, for the isotope's tabulated quadrupole moment Q (Stone, IAEA, INDC(NDS)-0833, 2021). A site's number counts its element's sites in the structure's order.", "Spin–orbit coupling is left out, which can move the gradients at and beside Ir. In our tests it moved some heavy elements' by next to nothing, and Bi's in Bi₂Se₃ by over half."], "caution": "Some of these results are doubtful; see the notes after them.", "structure": {"cell": {"a": 5.864, "b": 5.943, "c": 6.051, "alpha": 118.65, "beta": 115.04, "gamma": 93.7}, "sites": [["Co", "1a", 0, 0, 0], ["Ir", "1e", 0.5, 0.5, 0], ["Se", "2i", 0.1842, 0.7053, 0.133], ["Se", "2i", 0.2933, 0.4136, 0.4949], ["Se", "2i", 0.2952, 0.0343, 0.8425]], "relaxed_in": "r²SCAN", "starting_structure": "a calculated one from the Alexandria database"}, "values": {"sites": {"Co": {"Vzz_1e21_V_per_m2": -3.25, "asymmetry": 0.86, "isotope": "59Co", "quadrupole_coupling_size_MHz": 33.0, "highest_NQR_line_MHz": 6.51}, "Ir": {"Vzz_1e21_V_per_m2": 8.5, "asymmetry": 0.72, "Vzz_axis": "towards a neighbouring Se", "isotope": "191Ir", "quadrupole_coupling_size_MHz": 168, "highest_NQR_line_MHz": 90.8}, "Se1": {"Vzz_1e21_V_per_m2": 34.8, "asymmetry": 0.91}, "Se2": {"Vzz_1e21_V_per_m2": -37.3, "asymmetry": 0.96}, "Se3": {"Vzz_1e21_V_per_m2": 34.2, "asymmetry": 0.79}}}, "ground_state": {"method": "r²SCAN", "program": "dft", "energy_above_hull_meV_per_atom": 82, "magnetic_order": "none"}, "notes_on_the_results": {"notes": ["By Löwdin's projections in the DFT code, Ir's d orbitals hold 7.91 electrons, and dxy + dx²−y² − (dxz + dyz)/2 − dz² is −0.01, with z along the axis of Vzz. These counts move charge from anions to cations, so they compare only between sites with like neighbours, and to about 0.03 electron. A positive imbalance makes Vzz more positive, but uneven p orbitals, which aren't counted, often outweigh it.", "The gradient at Ir is less sure than the known error says.", "At Co, Se1, Se2 and Se3, a coarser mesh of k-points may change the gradient by up to a quarter, or by 0.04 × 10²¹ V/m² where it is small.", "Where the asymmetry is near 1, Vzz's sign and axis say little.", "The remaining notes are on the crystal's structure and ground state.", "The ground state's bands, in r²SCAN, touch or overlap only slightly, and that functional can close a real gap."]}, "run_times": {"this_property": ["r²SCAN single point with electric field gradients (8 atoms, 2,548 k-points): 2.1 min on 16 vCPUs (Intel Xeon).", "r²SCAN single point with electric field gradients on a coarser k-mesh as a check (8 atoms, 1,210 k-points): 1.8 min on 16 vCPUs (Intel Xeon).", "r²SCAN single point (8 atoms, 576 k-points): 27 s on 16 vCPUs (AMD EPYC).", "Together these used 70 vCPU-minutes."]}}